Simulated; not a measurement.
{"formula": "BaTiPdAs2", "space_group": "I-4m2", "property": "spin–orbit splittings at the band edges", "method": {"name": "r²SCAN with spin–orbit coupling", "program": "dft", "known_error": "In our tests on 11 semiconductors with no atom heavier than tellurium, r²SCAN's split-off energies were typically 5% under the measured ones (in Carrier and Wei, arXiv:cond-mat/0403409), while its gaps are usually too narrow, and its spin splittings have had only one test against measurement (Sakano et al., arXiv:1205.3005)."}, "notes": ["The bands, and so the gap, were made self-consistent with spin–orbit coupling, with no atom moved.", "Coordinates of k are in the reciprocal axes of the conventional cell."], "caution": "Some of these results are doubtful; see the notes after them.", "structure": {"cell": {"a": 4.142, "c": 13.435}, "sites": [["Ba", "2a", 0, 0, 0], ["Ti", "2c", 0, 0.5, 0.25], ["Pd", "2d", 0, 0.5, 0.75], ["As", "4e", 0, 0, 0.3595]], "relaxed_in": "r²SCAN", "starting_structure": "a calculated one from the Alexandria database"}, "values": {"r²SCAN_gap_without_the_coupling_eV": 0.07, "r²SCAN_gap_with_the_coupling_eV": 0.06, "valence_top_at": "Γ", "conduction_bottom_at": "near k = (0.36, 0.36, 0)", "valence_spin_splitting_meV": 0, "valence_spin_splitting_coefficient_α_eV_Å": 0.09, "conduction_spin_splitting_meV": 21}, "ground_state": {"method": "r²SCAN", "program": "dft", "energy_above_hull_meV_per_atom": 0, "magnetic_order": "none"}, "notes_on_the_results": {"notes": ["r²SCAN's gap with the coupling, 0.06 eV, is well under HSE06's with spin–orbit coupling, 0.38, which can make the spin splittings many times too large.", "Without the coupling, the valence edge at Γ has three levels within 214 meV. With it, the second pair of levels there lies 212 meV lower than the first, and the third 223 meV lower. The closest fit to one threefold level has a split-off energy of 18 meV. That doesn't count as a value, since unrelated levels can fit so small an energy by chance.", "Without the coupling, the conduction edge isn't a threefold level that lies clear of the other bands, so it gets no split-off energy.", "Spins at the valence edge: the band's two branches lie within 1 meV of each other. Near Γ they part by 2αk, with a linear coefficient α of 0.09 eV Å across [0 0 1] and next to nothing along it. The spins turn the opposite way to k as k goes round the point, in Dresselhaus's pattern. Their component along any one axis makes up at most 50% of their squared length, with each direction of k weighted by its splitting squared. Rashba's pattern makes up 0% of the spins' squared length, with the same weights.", "Spins at the conduction edge: the band's two branches lie 21 meV apart. The edge is a valley away from the k-points at which time reversal makes them meet, so it has no linear coefficient. Of such points the band comes nearest to the edge at the zone-boundary point k = (0.5, 0.5, 0), 16 meV higher, near which its branches part by 2αk, with α of 0.06 eV Å across [1 1 0] and under 0.05 along it.", "The remaining notes are on the crystal's structure and ground state.", "In r²SCAN, a gap as narrow as this crystal's is often half the real one, or less."]}, "run_times": {"this_property": ["r²SCAN+SOC single point with band energies (5 atoms, 243 k-points, with a search for the band edges over many further k-points): 17 s on 16 vCPUs (AMD EPYC)."]}}